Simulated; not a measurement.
{"formula": "YB4", "space_group": "P4/mbm", "property": "orbital make-up of the electronic states", "method": {"name": "r²SCAN, with Löwdin's projections of the states", "program": "our DFT code", "known_error": "In our tests on 61 crystals, our DFT code and VASP agreed within 0.05 eV on a centre and 1 point on a share nine times in ten, but another choice of orbitals often changes a share by 10 to 60% of itself, and typically moves a centre by 0.1 eV, or by 0.3 for an early metal's d and 0.7 for a metal's p."}, "notes": ["Our DFT code projects the states on free atoms' orbitals, made orthogonal by Löwdin's method, and our own script averages over energy, so counts and shares are approximate.", "A shell's centre is the mean energy of the middle 80% of its filled states, over all its element's atoms, and its marks are the means around their 10% and 90% points. Its count includes its share of the bonds, so a formally empty shell has one too.", "Energies are from the Fermi level, and states are counted down to −17 eV. A shell may have gaps between its marks, so its centre is a mean and needn't be a level. Weight in a distant band can pull a mark far out, and the centre too.", "Densities of states are of both spins, and are converged to about 5%, except beside narrow peaks and in dips. Those at the Fermi level are averaged over about 0.1 eV, so beside a steep edge they take in its tail.", "The rest of the states lies in shells that aren't named, such as most elements' outer s, or in no orbital, as between the atoms. Most metals' empty p shells aren't projected on, so their neighbours' counts and shares take in part of that weight.", "The d shell of Y is wide enough to take in part of the neighbours' states, so its weight in the filled states and at the Fermi level can be too high."], "values": {"filled_shells": {"Y 4d": {"electrons_per_atom": 1.9, "centre_eV": -4.02, "lower_mark_eV": -9.9, "upper_mark_eV": -0.6}, "B 2p": {"electrons_per_atom": 2.5, "centre_eV": -5.34, "lower_mark_eV": -11.2, "upper_mark_eV": -1.9}}, "states_at_the_fermi_level_per_eV_per_atom": 0.099, "mean_states_per_eV_per_atom_in_ranges_from_the_fermi_level": {"−1.5 to 0 eV": 0.14, "−0.3 to 0 eV": 0.099, "0 to 0.3 eV": 0.089, "0 to 1.5 eV": 0.13}, "shares_at_the_fermi_level_percent": {"Y 4d": 48, "B 2p": 47, "the rest": 5}, "states_at_the_fermi_level_per_eV_per_atom_of_its_element": {"Y 4d": 0.24, "B 2p": 0.058}}, "structure": {"cell": {"a": 7.103, "c": 4.018}, "sites": [["Y", "4g", 0.182, 0.682, 0], ["B", "4e", 0, 0, 0.2032], ["B", "4h", 0.4127, 0.9127, 0.5], ["B", "8j", 0.0385, 0.1757, 0.5]], "relaxed_in": "r²SCAN", "starting_structure": "a calculated one from the Materials Project"}, "ground_state": {"method": "r²SCAN", "program": "our DFT code", "energy_above_hull_meV_per_atom": 0, "magnetic_order": "none"}, "notes_on_the_results": {"notes": ["Within 1.5 eV of the Fermi level the density of states, per eV and atom and averaged over about 0.1 eV, is highest (0.18) at the lower end of that range. Within 1.5 eV of the Fermi level it is lowest (0.088) at +0.10 eV."]}, "run_times": {"this_property": ["Our DFT code, r²SCAN single point with density of states (20 atoms, 225 k-points, 1,600-point k-mesh for the density of states): 14 s on 16 vCPUs (AMD EPYC)."]}}